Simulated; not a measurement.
{"formula": "Ag7AsS6", "space_group": "P2_13", "property": "relaxed structure and ground state", "method": {"name": "HSE06", "program": "VASP 6.6.1", "in_general": "The crystal is relaxed with density functional theory in VASP, a plane-wave PAW code, using HSE06, a hybrid functional with a quarter of exact exchange at short range, with spin. DFT starts from a learned potential's guess (PET-MAD or PET-OMat) where that lies near the starting structure, and from the starting structure too where the guess goes far. A few collinear magnetic orders are tried wherever a moment survives, and the relaxation keeps the starting symmetry unless such an order lowers it. All this is at 0 K, for perfectly ordered crystals, without zero-point energy, spin–orbit coupling, a Hubbard U or long-range dispersion forces. VASP gives the energies, forces and stresses, and our own optimiser moves the atoms and the cell, with the stress corrected for the finite cutoff."}, "values": {"volume_Å3_per_atom": 20.74, "density_g_per_cm3": 5.85, "formation_energy_eV_per_atom": -0.163, "magnetic_order": "none"}, "structure": {"cell": {"a": 10.512}, "sites": [["Ag", "4a", 0.3528, 0.3528, 0.3528], ["Ag", "12b", 0.0139, 0.2757, 0.0128], ["Ag", "12b", 0.0736, 0.9011, 0.7362], ["As", "4a", 0.7489, 0.7489, 0.7489], ["S", "4a", 0.2208, 0.2208, 0.2208], ["S", "4a", 0.4855, 0.4855, 0.4855], ["S", "4a", 0.8688, 0.8688, 0.8688], ["S", "12b", 0.1293, 0.124, 0.8613]], "relaxed_in": "HSE06", "starting_structure": "a measured one from the Crystallography Open Database", "before_relaxation": {"space_group": "P2_13", "cell": {"a": 10.475}, "sites": [["Ag", "4a", 0.354, 0.354, 0.354], ["Ag", "12b", 0.009, 0.2733, 0.0185], ["Ag", "12b", 0.0746, 0.9034, 0.7349], ["As", "4a", 0.7527, 0.7527, 0.7527], ["S", "4a", 0.2202, 0.2202, 0.2202], ["S", "4a", 0.4868, 0.4868, 0.4868], ["S", "4a", 0.8736, 0.8736, 0.8736], ["S", "12b", 0.1234, 0.1279, 0.8575]]}}, "measured": ["Measured at an unlisted temperature: a = 10.475 Å (Pertlik, Journal of Solid State Chemistry, 1994; COD 9012202). The relaxed volume is 1.1% larger. In the measured cell, the relaxed fractional coordinates put every atom within 0.09 Å of its measured place."], "notes_on_the_results": {"notes": ["Relaxed Ag₇AsS₆: space group P2_13, 56 atoms in the primitive cell, 20.74 Å³ per atom, 5.85 g/cm³", "Neighbours: Ag1 has 2 S at 2.40 and 2.42 Å (180° apart) and 3 Ag at 3.04 Å. Ag2 has 4 S (3 at 2.51 to 2.56 and 1 at 3.14 Å) and 2 Ag at 2.97 and 3.07 Å [AgS₄, with angles of 89 to 132°]. Ag3 has 4 S at 2.52 to 2.78 Å and 3 Ag (1 at 2.97, 1 at 3.04 and 1 at 3.07 Å) [AgS₄, with angles of 92 to 133°]. As has 4 S (3 at 2.17 and 1 at 2.18 Å) [AsS₄ tetrahedron]. S1 has 7 Ag (1 at 2.40, 3 at 2.52 and 3 at 3.14 Å). S2 has 7 Ag (1 at 2.42, 3 at 2.53 and 3 at 2.78 Å). S3 and S4 have 1 As at 2.17 to 2.18 Å and 3 Ag at 2.51 to 2.75 Å.", "Formation energy: −0.163 eV per atom, from fcc Ag (space group Fm-3m), grey As (space group R-3m) and orthorhombic S₈ (space group Fddd).", "Magnetism: no moments. No lower state with moments came from a search in r²SCAN, or from a start with high spins in HSE06.", "r²SCAN had relaxed the crystal to 20.73 Å³ per atom.", "Band gap (HSE06): no result, since the search for the band edges couldn't be completed."]}, "run_times": {"this_calculation": ["The learned potential PET-MAD, first guess at the structure, which DFT may not use (56 atoms): 13 s on 4 vCPUs (AMD EPYC).", "The learned potential PET-OMat, finite-difference Hessian to precondition DFT's relaxation, 2 runs (56 atoms): 15 to 17 s each on 4 vCPUs.", "Our DFT code, r²SCAN relaxation (56 atoms, 16 k-points, 6 steps): 37 s on 16 vCPUs (AMD EPYC).", "Our DFT code, r²SCAN relaxation (56 atoms, 1 k-point, 5 steps): 22 s on 4 vCPUs (AMD EPYC)."]}}